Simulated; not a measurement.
{"formula": "Li3AtBr2", "space_group": "Cc", "property": "spin–orbit splittings at the band edges", "method": {"name": "r²SCAN with spin–orbit coupling", "program": "dft", "known_error": "In our tests on 11 semiconductors with no atom heavier than tellurium, r²SCAN's split-off energies were typically 5% under the measured ones (in Carrier and Wei, arXiv:cond-mat/0403409), while its gaps are usually too narrow, and its spin splittings have had only one test against measurement (Sakano et al., arXiv:1205.3005)."}, "notes": ["The bands, and so the gap, were made self-consistent with spin–orbit coupling, with no atom moved.", "The remaining notes are on the crystal's structure and ground state.", "Nearly all the compounds of At from which the hull is built are copies of like elements' compounds, so a missing competing phase is likelier than usual.", "Spin–orbit coupling, left out unless a result names it, is strong in At. In our r²SCAN tests it raised four astatides' formation energies by 0.2 eV per At atom, lowered KAtF₄'s by as much, and narrowed the astatides' gaps by up to 0.9 eV.", "The gap in r²SCAN+rVV10 is typically 20 to 30% too narrow, by our tests.", "With spin–orbit coupling a gap in r²SCAN+rVV10 is usually too narrow, so it needn't be nearer the real one than the gap without."], "values": {"r²SCAN_gap_without_the_coupling_eV": 4.31, "r²SCAN_gap_with_the_coupling_eV": 3.7, "valence_top_at": "Γ", "conduction_bottom_at": "Γ", "valence_spin_splitting_meV": 0, "valence_spin_splitting_coefficient_α_eV_Å": "under 0.05", "conduction_spin_splitting_meV": 0, "conduction_spin_splitting_coefficient_α_eV_Å": "under 0.05"}, "structure": {"cell": {"a": 7.428, "b": 12.855, "c": 7.401, "beta": 109.32}, "sites": [["Li", "4a", 0, 0.0823, 0], ["Li", "4a", 0.0443, 0.2312, 0.5028], ["Li", "4a", 0.0504, 0.4, 0.0355], ["At", "4a", 0.4049, 0.0883, 0.1338], ["Br", "4a", 0.4048, 0.2558, 0.6389], ["Br", "4a", 0.4064, 0.4186, 0.138]], "relaxed_in": "r²SCAN+rVV10", "starting_structure": "a guess, made by putting other elements into another crystal's structure, with its cell estimated from like compounds, by learned potentials and a fit to DFT's volumes"}, "ground_state": {"method": "r²SCAN+rVV10", "program": "dft", "energy_above_hull_meV_per_atom": 24, "magnetic_order": "none"}, "notes_on_the_results": {"notes": ["Without the coupling, neither edge is a threefold level that lies clear of the other bands, so no split-off energy is given.", "Spins at the valence edge: the band's two branches lie within 1 meV of each other. Near Γ they have no splitting that is linear in k, or one with a coefficient under 0.05 eV Å. The fit gives about 0.021, which is too small to be resolved here.", "Spins at the conduction edge: the band's two branches lie within 1 meV of each other. Near Γ they have no splitting that is linear in k, or one with a coefficient under 0.05 eV Å. The fit gives about 0.012, which is too small to be resolved here."]}, "run_times": {"this_property": ["r²SCAN single point, 2 runs (12 atoms): 12 s (3×3×3 k-mesh) and 26 s (5×5×5 k-mesh) on 4 vCPUs (Intel Xeon).", "r²SCAN single point with band energies (12 atoms, 3×3×3 k-mesh, bands at 77 k-points): 11 s on 16 vCPUs (Intel Xeon).", "r²SCAN single point with band energies (12 atoms, 3×3×3 k-mesh, bands at 11 k-points): 15 s on 4 vCPUs (Intel Xeon).", "r²SCAN+SOC single point with band energies (12 atoms, 3×3×3 k-mesh, with a search for the band edges over many further k-points): 2.0 min on 16 vCPUs (AMD EPYC).", "Together these used 38 vCPU-minutes."]}}